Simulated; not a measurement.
{"formula": "TiMnAu4", "space_group": "P4/mmm", "property": "magnetic moments under pressure", "method": {"name": "r²SCAN, from cells of slightly less and more volume with the shape and atoms relaxed, at 0 K", "program": "dft", "known_error": "In our tests of r²SCAN on three strongly magnetic metals, the net moment's fall with pressure was within 12% of the measured one in two of them, but three times too small in YFe₂, and in 29 crystals whose d ln m/d ln V was 1 or more, another meta-GGA found no magnetic order in half, and typically differed by a factor of two in the rest."}, "notes": ["The values leave out spin–orbit coupling.", "The remaining notes are on the crystal's structure and ground state.", "r²SCAN can give a metal moments that are too large, or that the real one lacks, and can choose the wrong order."], "caution": "Some of these results are doubtful; see the notes after them.", "structure": {"cell": {"a": 3.417, "c": 8.679}, "sites": [["Ti", "1a", 0, 0, 0], ["Mn", "1d", 0.5, 0.5, 0.5], ["Au", "2g", 0, 0, 0.3382], ["Au", "2h", 0.5, 0.5, 0.1641]], "relaxed_in": "r²SCAN", "starting_structure": "a calculated one from the Alexandria database"}, "values": {"log_moment_slope_with_log_volume": 0.67, "hydrostatic_bulk_modulus_GPa": 143}, "ground_state": {"method": "r²SCAN", "program": "dft", "energy_above_hull_meV_per_atom": 16, "magnetic_order": "ferrimagnetic"}, "notes_on_the_results": {"notes": ["With 2% less and more volume (steps of 0.02 in ln V), and the shape and atoms relaxed, in the same magnetic order, the pressure changes by +3.02 and −2.70 GPa, which is a bulk modulus of 143 GPa. Each 1% of volume changes a by 0.38% and c by 0.23%.", "The integral of the spin density's size, which is 0.96 μB per atom, changes by −1.33% when squeezed and by +1.33% when stretched, so d ln m/d ln V is 0.67. The net moment changes by +0.025 and −0.026 μB per formula unit.", "In this method a strain lowers the structure's energy, so it is mechanically unstable, and these results are for it with its symmetry kept."]}, "run_times": {"this_property": ["r²SCAN relaxation in a fixed cell, 5 runs (6 atoms, 800 k-points, spin-polarised): from 13 s (1 step) to 34 s (3 steps) on 16 vCPUs (Intel Xeon), summing to 2.1 min."]}}